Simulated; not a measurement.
{"formula": "Pt2NiAl", "space_group": "I4/mmm", "property": "magnetic moments under pressure", "method": {"name": "r²SCAN, from cells of slightly less and more volume with the shape and atoms relaxed, at 0 K", "program": "dft", "known_error": "In our tests of r²SCAN on three strongly magnetic metals, the net moment's fall with pressure was within 12% of the measured one in two of them, but three times too small in YFe₂, and in 29 crystals whose d ln m/d ln V was 1 or more, another meta-GGA found no magnetic order in half, and typically differed by a factor of two in the rest."}, "notes": ["The values leave out spin–orbit coupling.", "The remaining notes are on the crystal's structure and ground state.", "r²SCAN can give a metal moments that are too large, or that the real one lacks, and can choose the wrong order."], "caution": "The crystal's structure or ground state is in some doubt; see the notes after the results.", "values": {"log_moment_slope_with_log_volume": 1.35, "hydrostatic_bulk_modulus_GPa": 220}, "structure": {"cell": {"a": 3.937, "c": 7.042}, "sites": [["Pt", "4d", 0, 0.5, 0.25], ["Ni", "2a", 0, 0, 0], ["Al", "2b", 0, 0, 0.5]], "relaxed_in": "r²SCAN", "starting_structure": "a calculated one from the Alexandria database"}, "ground_state": {"method": "r²SCAN", "program": "dft", "energy_above_hull_meV_per_atom": 24, "magnetic_order": "ferromagnetic", "kind_of_order_is_decided_in_this_method": false}, "notes_on_the_results": {"notes": ["With 2% less and more volume (steps of 0.02 in ln V), and the shape and atoms relaxed, in the same magnetic order, the pressure changes by +4.61 and −4.18 GPa, which is a bulk modulus of 220 GPa. Each 1% of volume changes a by 0.31% and c by 0.39%.", "The integral of the spin density's size, which is 0.28 μB per atom, changes by −2.79% when squeezed and by +2.60% when stretched, so d ln m/d ln V is 1.35. The net moment changes by −0.024 and +0.022 μB per formula unit.", "The remaining notes are on the crystal's structure and ground state.", "The crystal lies 24 meV per atom above another structure of this formula, one from Alexandria in space group P4/mmm.", "The magnetic order is undecided, since an order that lay near or below parallel spins in rougher runs has no final run on this structure.", "A distortion to a lower symmetry strains the crystal by up to 0.4% and shifts atoms by up to 0.02 Å, which is averaged out in the structure that is given."]}, "run_times": {"this_property": ["r²SCAN relaxation in a fixed cell, 9 runs (8 atoms, 800 k-points, spin-polarised): from 24 s (3 steps) to 49 s (1 step) on 16 vCPUs, summing to 6.0 min."]}}